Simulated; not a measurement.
{"material": "amorphous Ge₀.₉Al₀.₁O₁.₉₅ on GaN", "family": "amorphous insulators on GaN and silicon carbide", "design": {"channel": "GaN", "host": "Ge", "guest": "Al", "share": 0.1, "nitrogen": 0}, "what": "one periodic stack of amorphous Ge₀.₉Al₀.₁O₁.₉₅ and GaN(0001), with two interfaces", "formula": "Al4Ga120Ge36H18N120O87", "method": "Quenched from the melt with the learned potential PET-MAD, and partly relaxed in r²SCAN with the channel's inner planes held. The barriers use this stack's line-up, HSE06 edges for the channel, and dielectric-dependent PBE0 edges for the vibrating glass. The channel is two mirrored halves, whose backs are capped with hydrogen and face each other across a gap.", "check_against_measurements": {"summary": "Barriers for holes were compared with 18 photoemission values from three groups, mostly of simple oxides on GaN. A change of insulator within one group's values was 0.63 eV off, against 1.03 eV for predicting no change, but among the metal oxides alone it was hardly better than predicting no change. Barriers for electrons failed the same check (1.6 eV off, no better than no change), and oxynitrides, the interface's own dipole and the other properties are unchecked.", "properties": {"barrier for holes": {"bar": "missed, with an error in a change of 0.63 eV, where 0.5 was allowed and predicting no change gives 1.03", "least_change_taken_as_resolved": "0.65 eV"}}, "failed": {"barrier for electrons": "an error in a change of 1.63 eV, against a bar of 0.50 and 1.60 for predicting no change"}}, "known_limit": "Against 12 measured cases on GaN and SiC, ten of this method's conduction edges were within about 0.8 eV, as often high as low. MgO's was about 3 eV too low, and that of an oxide of Al and Ti 1.5 eV too high. So a change in the barrier for electrons between insulators was no better than predicting none.", "caveats": ["By our own rule, a cell is partly crystallised if its cations' strongest Bragg peak is over half a perfect crystal's. Glassy ones have 0.15 to 0.4 of it, and some lie between.", "The hybrid's gaps of these glasses can miss those of real films by about 2 eV either way. Silica's is 9.9 eV against a measured 8.9 (Afanas'ev and Stesmans, 2000), and MgO's barriers on GaN are 2.3 eV for holes and 0.1 for electrons, against a measured 1.2 and 2.8 (Supardan and colleagues, 2019)."], "quench_ps": 14.1, "partly_crystallised": false, "strongest_bragg_peak_of_the_cations": 0.208, "barriers_ev": {"electrons": 1.212, "holes": 2.389}, "r2scan_gap_at_one_k_point_ev": 2.376, "largest_force_left_ev_angstrom": 0.072, "structure_from_learned_potential": {"lattice_angstrom": [[9.567, 5.524, 0.0], [-9.567, 5.524, 0.0], [0.0, 0.0, 48.144]], "sites_fractional": [["Ga", 0.9998, 0.5018, 0.5821], ["Ga", 0.1713, 0.8323, 0.5852], ["Ga", 0.0011, 0.9984, 0.5813], ["Ga", 0.1705, 0.3388, 0.5807], ["Ga", 0.3325, 0.6643, 0.5813], ["Ga", 0.3314, 0.1666, 0.5834], ["Ga", 0.4995, 0.4979, 0.5825], ["Ga", 0.6686, 0.8317, 0.5817], ["Ga", 0.5067, 0.9941, 0.5856], ["Ga", 0.6665, 0.3332, 0.5827], ["Ga", 0.8347, 0.665, 0.5795], ["Ga", 0.8395, 0.1709, 0.5833], ["N", 0.1674, 0.6681, 0.5694], ["N", 0.3394, 0.0, 0.5719], ["N", 0.1643, 0.167, 0.569], ["N", 0.3361, 0.5006, 0.5678], ["N", 0.5024, 0.8308, 0.5691], ["N", 0.4982, 0.3304, 0.5696], ["N", 0.6671, 0.6654, 0.5688], ["N", 0.8347, 0.0003, 0.5696], ["N", 0.6683, 0.1647, 0.571], ["N", 0.8324, 0.4984, 0.5678], ["N", 0.0056, 0.8334, 0.5693], ["N", 0.002, 0.3365, 0.5687], ["Ga", 0.1664, 0.6671, 0.5291], ["Ga", 0.3345, 0.9997, 0.5303], ["Ga", 0.1667, 0.1669, 0.5286], ["Ga", 0.3339, 0.5003, 0.5282], ["Ga", 0.5003, 0.8335, 0.5289], ["Ga", 0.4997, 0.3329, 0.5292], ["Ga", 0.666, 0.6663, 0.5285], ["Ga", 0.8335, 0.0004, 0.5289], ["Ga", 0.6665, 0.166, 0.5298], ["Ga", 0.8331, 0.4991, 0.5282], ["Ga", 0.0017, 0.8334, 0.5288], ["Ga", 1.0, 0.3338, 0.5287], ["N", 0.0, 0.5, 0.5155], ["N", 0.1667, 0.8333, 0.5155], ["N", 0.0, 0.0, 0.5155], ["N", 0.1667, 0.3333, 0.5155], ["N", 0.3333, 0.6667, 0.5155], ["N", 0.3333, 0.1667, 0.5155], ["N", 0.5, 0.5, 0.5155], ["N", 0.6667, 0.8333, 0.5155], ["N", 0.5, 0.0, 0.5155], ["N", 0.6667, 0.3333, 0.5155], ["N", 0.8333, 0.6667, 0.5155], ["N", 0.8333, 0.1667, 0.5155], ["Ga", 0.0, 0.5, 0.4749], ["Ga", 0.1667, 0.8333, 0.4749], ["Ga", 0.0, 0.0, 0.4749], ["Ga", 0.1667, 0.3333, 0.4749], ["Ga", 0.3333, 0.6667, 0.4749], ["Ga", 0.3333, 0.1667, 0.4749], ["Ga", 0.5, 0.5, 0.4749], ["Ga", 0.6667, 0.8333, 0.4749], ["Ga", 0.5, 0.0, 0.4749], ["Ga", 0.6667, 0.3333, 0.4749], ["Ga", 0.8333, 0.6667, 0.4749], ["Ga", 0.8333, 0.1667, 0.4749], ["N", 0.1667, 0.6667, 0.4616], ["N", 0.3333, 1.0, 0.4616], ["N", 0.1667, 0.1667, 0.4616], ["N", 0.3333, 0.5, 0.4616], ["N", 0.5, 0.8333, 0.4616], ["N", 0.5, 0.3333, 0.4616], ["N", 0.6667, 0.6667, 0.4616], ["N", 0.8333, 1.0, 0.4616], ["N", 0.6667, 0.1667, 0.4616], ["N", 0.8333, 0.5, 0.4616], ["N", 0.0, 0.8333, 0.4616], ["N", 1.0, 0.3333, 0.4616], ["Ga", 0.1667, 0.6667, 0.4209], ["Ga", 0.3333, 1.0, 0.4209], ["Ga", 0.1667, 0.1667, 0.4209], ["Ga", 0.3333, 0.5, 0.4209], ["Ga", 0.5, 0.8333, 0.4209], ["Ga", 0.5, 0.3333, 0.4209], ["Ga", 0.6667, 0.6667, 0.4209], ["Ga", 0.8333, 1.0, 0.4209], ["Ga", 0.6667, 0.1667, 0.4209], ["Ga", 0.8333, 0.5, 0.4209], ["Ga", 0.0, 0.8333, 0.4209], ["Ga", 1.0, 0.3333, 0.4209], ["N", 0.0, 0.5, 0.4077], ["N", 0.1667, 0.8333, 0.4077], ["N", 0.0, 0.0, 0.4077], ["N", 0.1667, 0.3333, 0.4077], ["N", 0.3333, 0.6667, 0.4077], ["N", 0.3333, 0.1667, 0.4077], ["N", 0.5, 0.5, 0.4077], ["N", 0.6667, 0.8333, 0.4077], ["N", 0.5, 0.0, 0.4077], ["N", 0.6667, 0.3333, 0.4077], ["N", 0.8333, 0.6667, 0.4077], ["N", 0.8333, 0.1667, 0.4077], ["Ga", 0.0, 0.5, 0.367], ["Ga", 0.1667, 0.8333, 0.367], ["Ga", 0.0, 0.0, 0.367], ["Ga", 0.1667, 0.3333, 0.367], ["Ga", 0.3333, 0.6667, 0.367], ["Ga", 0.3333, 0.1667, 0.367], ["Ga", 0.5, 0.5, 0.367], ["Ga", 0.6667, 0.8333, 0.367], ["Ga", 0.5, 0.0, 0.367], ["Ga", 0.6667, 0.3333, 0.367], ["Ga", 0.8333, 0.6667, 0.367], ["Ga", 0.8333, 0.1667, 0.367], ["N", 0.1667, 0.6667, 0.3537], ["N", 0.3333, 1.0, 0.3537], ["N", 0.1667, 0.1667, 0.3537], ["N", 0.3333, 0.5, 0.3537], ["N", 0.5, 0.8333, 0.3537], ["N", 0.5, 0.3333, 0.3537], ["N", 0.6667, 0.6667, 0.3537], ["N", 0.8333, 1.0, 0.3537], ["N", 0.6667, 0.1667, 0.3537], ["N", 0.8333, 0.5, 0.3537], ["N", 0.0, 0.8333, 0.3537], ["N", 1.0, 0.3333, 0.3537], ["H", 0.3333, 1.0, 0.3325], ["H", 0.1667, 0.1667, 0.3325], ["H", 0.3333, 0.5, 0.3325], ["H", 0.5, 0.8333, 0.3325], ["H", 0.6667, 0.6667, 0.3325], ["H", 0.6667, 0.1667, 0.3325], ["H", 0.8333, 0.5, 0.3325], ["H", 0.0, 0.8333, 0.3325], ["H", 1.0, 0.3333, 0.3325], ["Ga", 0.0013, 0.5011, 0.0014], ["Ga", 0.1674, 0.8317, 0.0011], ["Ga", 0.0041, 0.0023, 0.9984], ["Ga", 0.1732, 0.3359, 0.0004], ["Ga", 0.334, 0.668, 0.0017], ["Ga", 0.3359, 0.1667, 0.0], ["Ga", 0.5015, 0.5045, 0.0008], ["Ga", 0.6716, 0.8377, 0.001], ["Ga", 0.5008, 0.999, 0.0006], ["Ga", 0.6734, 0.3315, 0.996], ["Ga", 0.8323, 0.6645, 0.9998], ["Ga", 0.8394, 0.1685, 0.0001], ["N", 0.1686, 0.668, 0.0144], ["N", 0.3345, 0.9987, 0.0139], ["N", 0.1696, 0.167, 0.0132], ["N", 0.3365, 0.5038, 0.0146], ["N", 0.5018, 0.8337, 0.0134], ["N", 0.5064, 0.3365, 0.011], ["N", 0.6684, 0.6689, 0.0143], ["N", 0.8397, 0.0028, 0.0134], ["N", 0.6684, 0.1652, 0.0126], ["N", 0.8317, 0.4976, 0.013], ["N", 0.0006, 0.8329, 0.0124], ["N", 0.006, 0.3361, 0.0135], ["Ga", 0.1668, 0.6669, 0.0545], ["Ga", 0.3335, 0.9998, 0.0541], ["Ga", 0.1668, 0.1663, 0.0536], ["Ga", 0.3338, 0.5003, 0.0545], ["Ga", 0.5005, 0.8335, 0.054], ["Ga", 0.5018, 0.3339, 0.0527], ["Ga", 0.667, 0.6669, 0.0541], ["Ga", 0.8348, 0.0007, 0.0537], ["Ga", 0.6671, 0.1672, 0.0533], ["Ga", 0.8321, 0.4992, 0.0534], ["Ga", 0.9997, 0.8334, 0.0534], ["Ga", 0.0011, 0.3337, 0.0539], ["N", 0.0, 0.5, 0.0672], ["N", 0.1667, 0.8333, 0.0672], ["N", 0.0, 0.0, 0.0672], ["N", 0.1667, 0.3333, 0.0672], ["N", 0.3333, 0.6667, 0.0672], ["N", 0.3333, 0.1667, 0.0672], ["N", 0.5, 0.5, 0.0672], ["N", 0.6667, 0.8333, 0.0672], ["N", 0.5, 0.0, 0.0672], ["N", 0.6667, 0.3333, 0.0672], ["N", 0.8333, 0.6667, 0.0672], ["N", 0.8333, 0.1667, 0.0672], ["Ga", 0.0, 0.5, 0.1079], ["Ga", 0.1667, 0.8333, 0.1079], ["Ga", 0.0, 0.0, 0.1079], ["Ga", 0.1667, 0.3333, 0.1079], ["Ga", 0.3333, 0.6667, 0.1079], ["Ga", 0.3333, 0.1667, 0.1079], ["Ga", 0.5, 0.5, 0.1079], ["Ga", 0.6667, 0.8333, 0.1079], ["Ga", 0.5, 0.0, 0.1079], ["Ga", 0.6667, 0.3333, 0.1079], ["Ga", 0.8333, 0.6667, 0.1079], ["Ga", 0.8333, 0.1667, 0.1079], ["N", 0.1667, 0.6667, 0.1212], ["N", 0.3333, 1.0, 0.1212], ["N", 0.1667, 0.1667, 0.1212], ["N", 0.3333, 0.5, 0.1212], ["N", 0.5, 0.8333, 0.1212], ["N", 0.5, 0.3333, 0.1212], ["N", 0.6667, 0.6667, 0.1212], ["N", 0.8333, 1.0, 0.1212], ["N", 0.6667, 0.1667, 0.1212], ["N", 0.8333, 0.5, 0.1212], ["N", 0.0, 0.8333, 0.1212], ["N", 1.0, 0.3333, 0.1212], ["Ga", 0.1667, 0.6667, 0.1618], ["Ga", 0.3333, 1.0, 0.1618], ["Ga", 0.1667, 0.1667, 0.1618], ["Ga", 0.3333, 0.5, 0.1618], ["Ga", 0.5, 0.8333, 0.1618], ["Ga", 0.5, 0.3333, 0.1618], ["Ga", 0.6667, 0.6667, 0.1618], ["Ga", 0.8333, 1.0, 0.1618], ["Ga", 0.6667, 0.1667, 0.1618], ["Ga", 0.8333, 0.5, 0.1618], ["Ga", 0.0, 0.8333, 0.1618], ["Ga", 1.0, 0.3333, 0.1618], ["N", 0.0, 0.5, 0.1751], ["N", 0.1667, 0.8333, 0.1751], ["N", 0.0, 0.0, 0.1751], ["N", 0.1667, 0.3333, 0.1751], ["N", 0.3333, 0.6667, 0.1751], ["N", 0.3333, 0.1667, 0.1751], ["N", 0.5, 0.5, 0.1751], ["N", 0.6667, 0.8333, 0.1751], ["N", 0.5, 0.0, 0.1751], ["N", 0.6667, 0.3333, 0.1751], ["N", 0.8333, 0.6667, 0.1751], ["N", 0.8333, 0.1667, 0.1751], ["Ga", 0.0, 0.5, 0.2158], ["Ga", 0.1667, 0.8333, 0.2158], ["Ga", 0.0, 0.0, 0.2158], ["Ga", 0.1667, 0.3333, 0.2158], ["Ga", 0.3333, 0.6667, 0.2158], ["Ga", 0.3333, 0.1667, 0.2158], ["Ga", 0.5, 0.5, 0.2158], ["Ga", 0.6667, 0.8333, 0.2158], ["Ga", 0.5, 0.0, 0.2158], ["Ga", 0.6667, 0.3333, 0.2158], ["Ga", 0.8333, 0.6667, 0.2158], ["Ga", 0.8333, 0.1667, 0.2158], ["N", 0.1667, 0.6667, 0.2291], ["N", 0.3333, 1.0, 0.2291], ["N", 0.1667, 0.1667, 0.2291], ["N", 0.3333, 0.5, 0.2291], ["N", 0.5, 0.8333, 0.2291], ["N", 0.5, 0.3333, 0.2291], ["N", 0.6667, 0.6667, 0.2291], ["N", 0.8333, 1.0, 0.2291], ["N", 0.6667, 0.1667, 0.2291], ["N", 0.8333, 0.5, 0.2291], ["N", 0.0, 0.8333, 0.2291], ["N", 1.0, 0.3333, 0.2291], ["H", 0.3333, 1.0, 0.2503], ["H", 0.1667, 0.1667, 0.2503], ["H", 0.3333, 0.5, 0.2503], ["H", 0.5, 0.8333, 0.2503], ["H", 0.6667, 0.6667, 0.2503], ["H", 0.6667, 0.1667, 0.2503], ["H", 0.8333, 0.5, 0.2503], ["H", 0.0, 0.8333, 0.2503], ["H", 1.0, 0.3333, 0.2503], ["Ge", 0.4906, 0.6125, 0.6952], ["O", 0.4372, 0.9724, 0.7901], ["Ge", 0.8812, 0.922, 0.8712], ["O", 0.096, 0.217, 0.9168], ["O", 0.0807, 0.1761, 0.6581], ["O", 0.2754, 0.2432, 0.754], ["Ge", 0.8288, 0.5049, 0.6325], ["Ge", 0.2662, 0.5916, 0.7858], ["O", 0.8403, 0.6384, 0.7194], ["O", 0.0992, 0.6956, 0.9149], ["O", 0.6721, 0.6926, 0.9135], ["O", 0.3681, 0.8364, 0.7323], ["O", 0.9374, 0.7849, 0.8127], ["O", 0.0302, 0.9995, 0.961], ["O", 0.7896, 0.7493, 0.8611], ["Ge", 0.5705, 0.1375, 0.8568], ["O", 0.1935, 0.6319, 0.8641], ["O", 0.1712, 0.0492, 0.7985], ["Ge", 0.6802, 0.9551, 0.7053], ["O", 0.3526, 0.144, 0.963], ["O", 0.2322, 0.3505, 0.9643], ["Ge", 0.5865, 0.8731, 0.644], ["O", 0.2019, 0.7082, 0.7799], ["O", 0.3772, 0.8728, 0.6718], ["O", 0.911, 0.022, 0.7909], ["O", 0.1718, 0.4974, 0.925], ["O", 0.6215, 0.3287, 0.7288], ["Ge", 0.2808, 0.7686, 0.7014], ["Ge", 0.5698, 0.1478, 0.7904], ["Ge", 0.0032, 0.9649, 0.8131], ["O", 0.1539, 0.8654, 0.8695], ["Al", 0.8527, 0.6706, 0.8398], ["O", 0.7201, 0.7786, 0.7637], ["O", 0.6779, 0.3637, 0.62], ["Ge", 0.3249, 0.5015, 0.9453], ["Ge", 0.1789, 0.0666, 0.7623], ["O", 0.1931, 0.4504, 0.7633], ["O", 0.7131, 0.9695, 0.6693], ["Ge", 0.2209, 0.8658, 0.6577], ["O", 0.9331, 0.9315, 0.9054], ["O", 0.6758, 0.0947, 0.919], ["O", 0.8768, 0.1813, 0.6207], ["Ge", 0.8619, 0.9461, 0.7576], ["Ge", 0.1225, 0.4754, 0.8448], ["O", 0.871, 0.3826, 0.7297], ["O", 0.8579, 0.7991, 0.6698], ["O", 0.416, 0.1319, 0.866], ["O", 0.9235, 0.5919, 0.8633], ["O", 0.1262, 0.7495, 0.686], ["O", 0.997, 0.9663, 0.6207], ["O", 0.9591, 0.4116, 0.8305], ["O", 0.9772, 0.5083, 0.6196], ["O", 0.2481, 0.5195, 0.8189], ["Ge", 0.6497, 0.4583, 0.795], ["O", 0.7558, 0.9748, 0.8697], ["O", 0.5387, 0.9673, 0.6225], ["O", 0.3932, 0.5037, 0.9118], ["O", 0.6943, 0.3091, 0.9583], ["Ge", 0.0264, 0.2782, 0.6394], ["O", 0.175, 0.8308, 0.6234], ["O", 0.7112, 0.2832, 0.8714], ["Al", 0.2893, 0.005, 0.8866], ["O", 0.0274, 0.3883, 0.666], ["Ge", 0.3006, 0.9904, 0.9458], ["Ge", 0.2637, 0.3809, 0.74], ["O", 0.6802, 0.8431, 0.9629], ["O", 0.8159, 0.0188, 0.7298], ["O", 0.3213, 0.4609, 0.6699], ["Ge", 0.3152, 0.8718, 0.7644], ["O", 0.566, 0.7778, 0.7122], ["O", 0.4417, 0.7006, 0.7771], ["O", 0.1874, 0.8229, 0.9616], ["O", 0.2685, 0.9866, 0.7498], ["O", 0.3031, 0.6454, 0.9621], ["O", 0.4754, 0.7841, 0.9177], ["O", 0.0186, 0.9642, 0.7452], ["O", 0.1066, 0.3542, 0.8704], ["O", 0.4672, 0.9705, 0.962], ["O", 0.8666, 0.1816, 0.9628], ["O", 0.6885, 0.1593, 0.7653], ["O", 0.4923, 0.7, 0.6595], ["Ge", 0.3689, 0.5431, 0.6358], ["O", 0.294, 0.1743, 0.62], ["Ge", 0.7036, 0.2243, 0.7313], ["O", 0.2566, 0.5996, 0.7033], ["O", 0.4235, 0.5022, 0.7252], ["Ge", 0.786, 0.243, 0.9405], ["Ge", 0.5964, 0.7202, 0.7903], ["O", 0.6331, 0.0857, 0.7083], ["Ge", 0.5259, 0.9495, 0.9291], ["O", 0.6986, 0.8341, 0.621], ["Al", 0.8424, 0.8176, 0.6348], ["Ge", 0.1523, 0.0864, 0.6414], ["Ge", 0.6768, 0.6943, 0.9497], ["Ge", 0.5159, 0.6691, 0.8996], ["O", 0.6053, 0.5575, 0.6838], ["O", 0.7409, 0.4919, 0.8275], ["O", 0.1804, 0.3814, 0.6189], ["O", 0.7971, 0.6537, 0.9624], ["Ge", 0.7851, 0.4817, 0.7366], ["O", 0.0136, 0.0259, 0.8472], ["O", 0.7882, 0.5267, 0.7715], ["O", 0.6441, 0.8441, 0.8169], ["O", 0.1341, 0.3113, 0.714], ["O", 0.3355, 0.6631, 0.6191], ["O", 0.5067, 0.6955, 0.8646], ["Ge", 0.1416, 0.6303, 0.944], ["Al", 0.8202, 0.4084, 0.8477], ["Ge", 0.0921, 0.6943, 0.8787], ["O", 0.5022, 0.5569, 0.9627], ["O", 0.2001, 0.0081, 0.6669], ["Ge", 0.787, 0.6363, 0.6851], ["O", 0.9035, 0.3373, 0.9132], ["O", 0.5278, 0.2831, 0.7883], ["Ge", 0.1652, 0.4319, 0.6885], ["O", 0.6484, 0.1849, 0.823], ["O", 0.3807, 0.9662, 0.9146], ["O", 0.2084, 0.0346, 0.9174], ["O", 0.4833, 0.5024, 0.62], ["O", 0.5637, 0.5528, 0.7994], ["Ge", 0.0603, 0.0533, 0.9272], ["O", 0.5129, 0.9554, 0.8581], ["Ge", 0.06, 0.3432, 0.9053], ["O", 0.9997, 0.5267, 0.9641], ["O", 0.8321, 0.6651, 0.6187], ["O", 0.8304, 0.5231, 0.668], ["Ge", 0.6039, 0.8666, 0.8509]]}, "structure_after_r2scan": {"lattice_angstrom": [[9.567, 5.524, 0.0], [-9.567, 5.524, 0.0], [0.0, 0.0, 48.144]], "sites_fractional": [["Ga", 0.9986, 0.5019, 0.5826], ["Ga", 0.1698, 0.8322, 0.5848], ["Ga", 0.0009, 0.9985, 0.5814], ["Ga", 0.1696, 0.3394, 0.5813], ["Ga", 0.3311, 0.6649, 0.5812], ["Ga", 0.331, 0.1667, 0.5834], ["Ga", 0.4976, 0.4977, 0.5831], ["Ga", 0.6691, 0.8325, 0.5816], ["Ga", 0.5058, 0.9944, 0.5856], ["Ga", 0.6652, 0.3327, 0.5825], ["Ga", 0.8339, 0.6648, 0.5797], ["Ga", 0.8391, 0.1702, 0.5834], ["N", 0.1656, 0.6677, 0.5693], ["N", 0.3387, 0.0001, 0.5718], ["N", 0.1638, 0.1676, 0.5693], ["N", 0.3349, 0.5007, 0.568], ["N", 0.5022, 0.831, 0.5693], ["N", 0.4973, 0.3313, 0.5697], ["N", 0.6659, 0.665, 0.5692], ["N", 0.835, 0.0006, 0.5694], ["N", 0.6681, 0.1647, 0.5711], ["N", 0.8318, 0.4985, 0.568], ["N", 0.0042, 0.8334, 0.5693], ["N", 0.0015, 0.337, 0.5691], ["Ga", 0.166, 0.6669, 0.529], ["Ga", 0.3345, 0.9998, 0.5302], ["Ga", 0.1665, 0.1672, 0.5288], ["Ga", 0.3338, 0.5002, 0.5283], ["Ga", 0.5003, 0.8336, 0.5289], ["Ga", 0.4996, 0.3332, 0.5292], ["Ga", 0.6657, 0.6661, 0.5286], ["Ga", 0.8337, 0.0006, 0.5288], ["Ga", 0.6665, 0.166, 0.5298], ["Ga", 0.8332, 0.4993, 0.5282], ["Ga", 0.0015, 0.8335, 0.5287], ["Ga", 0.0001, 0.3341, 0.5288], ["N", 0.0, 0.5, 0.5155], ["N", 0.1667, 0.8333, 0.5155], ["N", 0.0, 0.0, 0.5155], ["N", 0.1667, 0.3333, 0.5155], ["N", 0.3333, 0.6667, 0.5155], ["N", 0.3333, 0.1667, 0.5155], ["N", 0.5, 0.5, 0.5155], ["N", 0.6667, 0.8333, 0.5155], ["N", 0.5, 0.0, 0.5155], ["N", 0.6667, 0.3333, 0.5155], ["N", 0.8333, 0.6667, 0.5155], ["N", 0.8333, 0.1667, 0.5155], ["Ga", 0.0, 0.5, 0.4749], ["Ga", 0.1667, 0.8333, 0.4749], ["Ga", 0.0, 0.0, 0.4749], ["Ga", 0.1667, 0.3333, 0.4749], ["Ga", 0.3333, 0.6667, 0.4749], ["Ga", 0.3333, 0.1667, 0.4749], ["Ga", 0.5, 0.5, 0.4749], ["Ga", 0.6667, 0.8333, 0.4749], ["Ga", 0.5, 0.0, 0.4749], ["Ga", 0.6667, 0.3333, 0.4749], ["Ga", 0.8333, 0.6667, 0.4749], ["Ga", 0.8333, 0.1667, 0.4749], ["N", 0.1667, 0.6667, 0.4616], ["N", 0.3333, 1.0, 0.4616], ["N", 0.1667, 0.1667, 0.4616], ["N", 0.3333, 0.5, 0.4616], ["N", 0.5, 0.8333, 0.4616], ["N", 0.5, 0.3333, 0.4616], ["N", 0.6667, 0.6667, 0.4616], ["N", 0.8333, 1.0, 0.4616], ["N", 0.6667, 0.1667, 0.4616], ["N", 0.8333, 0.5, 0.4616], ["N", 0.0, 0.8333, 0.4616], ["N", 1.0, 0.3333, 0.4616], ["Ga", 0.1667, 0.6667, 0.4209], ["Ga", 0.3333, 1.0, 0.4209], ["Ga", 0.1667, 0.1667, 0.4209], ["Ga", 0.3333, 0.5, 0.4209], ["Ga", 0.5, 0.8333, 0.4209], ["Ga", 0.5, 0.3333, 0.4209], ["Ga", 0.6667, 0.6667, 0.4209], ["Ga", 0.8333, 1.0, 0.4209], ["Ga", 0.6667, 0.1667, 0.4209], ["Ga", 0.8333, 0.5, 0.4209], ["Ga", 0.0, 0.8333, 0.4209], ["Ga", 1.0, 0.3333, 0.4209], ["N", 0.0, 0.5, 0.4077], ["N", 0.1667, 0.8333, 0.4077], ["N", 0.0, 0.0, 0.4077], ["N", 0.1667, 0.3333, 0.4077], ["N", 0.3333, 0.6667, 0.4077], ["N", 0.3333, 0.1667, 0.4077], ["N", 0.5, 0.5, 0.4077], ["N", 0.6667, 0.8333, 0.4077], ["N", 0.5, 0.0, 0.4077], ["N", 0.6667, 0.3333, 0.4077], ["N", 0.8333, 0.6667, 0.4077], ["N", 0.8333, 0.1667, 0.4077], ["Ga", 0.0, 0.5, 0.367], ["Ga", 0.1667, 0.8333, 0.367], ["Ga", 0.0, 0.0, 0.367], ["Ga", 0.1667, 0.3333, 0.367], ["Ga", 0.3333, 0.6667, 0.367], ["Ga", 0.3333, 0.1667, 0.367], ["Ga", 0.5, 0.5, 0.367], ["Ga", 0.6667, 0.8333, 0.367], ["Ga", 0.5, 0.0, 0.367], ["Ga", 0.6667, 0.3333, 0.367], ["Ga", 0.8333, 0.6667, 0.367], ["Ga", 0.8333, 0.1667, 0.367], ["N", 0.1667, 0.6667, 0.3537], ["N", 0.3333, 1.0, 0.3537], ["N", 0.1667, 0.1667, 0.3537], ["N", 0.3333, 0.5, 0.3537], ["N", 0.5, 0.8333, 0.3537], ["N", 0.5, 0.3333, 0.3537], ["N", 0.6667, 0.6667, 0.3537], ["N", 0.8333, 1.0, 0.3537], ["N", 0.6667, 0.1667, 0.3537], ["N", 0.8333, 0.5, 0.3537], ["N", 0.0, 0.8333, 0.3537], ["N", 1.0, 0.3333, 0.3537], ["H", 0.3333, 1.0, 0.3325], ["H", 0.1667, 0.1667, 0.3325], ["H", 0.3333, 0.5, 0.3325], ["H", 0.5, 0.8333, 0.3325], ["H", 0.6667, 0.6667, 0.3325], ["H", 0.6667, 0.1667, 0.3325], ["H", 0.8333, 0.5, 0.3325], ["H", 0.0, 0.8333, 0.3325], ["H", 1.0, 0.3333, 0.3325], ["Ga", 0.9979, 0.5003, 0.0016], ["Ga", 0.1642, 0.8305, 0.0014], ["Ga", 0.0009, 0.0018, 0.9989], ["Ga", 0.1698, 0.3346, 0.0008], ["Ga", 0.3306, 0.6668, 0.0017], ["Ga", 0.333, 0.1659, 0.0003], ["Ga", 0.4986, 0.5042, 0.001], ["Ga", 0.6689, 0.8374, 0.001], ["Ga", 0.4976, 0.9981, 0.0004], ["Ga", 0.67, 0.3309, 0.9964], ["Ga", 0.8288, 0.6636, 0.9994], ["Ga", 0.8362, 0.1681, 0.9998], ["N", 0.1657, 0.6671, 0.0145], ["N", 0.3318, 0.9978, 0.0139], ["N", 0.167, 0.1662, 0.0134], ["N", 0.3337, 0.503, 0.0147], ["N", 0.4988, 0.8331, 0.0133], ["N", 0.5033, 0.3359, 0.0111], ["N", 0.6658, 0.6686, 0.0142], ["N", 0.8367, 0.0028, 0.0134], ["N", 0.6654, 0.1644, 0.0126], ["N", 0.8287, 0.4974, 0.0131], ["N", 0.9975, 0.8319, 0.0124], ["N", 0.0027, 0.3351, 0.0135], ["Ga", 0.1665, 0.6668, 0.0546], ["Ga", 0.3333, 0.9997, 0.0541], ["Ga", 0.1664, 0.1663, 0.0538], ["Ga", 0.3334, 0.5003, 0.0545], ["Ga", 0.5, 0.8335, 0.054], ["Ga", 0.5015, 0.3339, 0.0529], ["Ga", 0.6668, 0.667, 0.0541], ["Ga", 0.8344, 0.0008, 0.0538], ["Ga", 0.6667, 0.1669, 0.0533], ["Ga", 0.8317, 0.4994, 0.0535], ["Ga", 0.9991, 0.8331, 0.0534], ["Ga", 0.0006, 0.3335, 0.0539], ["N", 0.0, 0.5, 0.0672], ["N", 0.1667, 0.8333, 0.0672], ["N", 0.0, 0.0, 0.0672], ["N", 0.1667, 0.3333, 0.0672], ["N", 0.3333, 0.6667, 0.0672], ["N", 0.3333, 0.1667, 0.0672], ["N", 0.5, 0.5, 0.0672], ["N", 0.6667, 0.8333, 0.0672], ["N", 0.5, 0.0, 0.0672], ["N", 0.6667, 0.3333, 0.0672], ["N", 0.8333, 0.6667, 0.0672], ["N", 0.8333, 0.1667, 0.0672], ["Ga", 0.0, 0.5, 0.1079], ["Ga", 0.1667, 0.8333, 0.1079], ["Ga", 0.0, 0.0, 0.1079], ["Ga", 0.1667, 0.3333, 0.1079], ["Ga", 0.3333, 0.6667, 0.1079], ["Ga", 0.3333, 0.1667, 0.1079], ["Ga", 0.5, 0.5, 0.1079], ["Ga", 0.6667, 0.8333, 0.1079], ["Ga", 0.5, 0.0, 0.1079], ["Ga", 0.6667, 0.3333, 0.1079], ["Ga", 0.8333, 0.6667, 0.1079], ["Ga", 0.8333, 0.1667, 0.1079], ["N", 0.1667, 0.6667, 0.1212], ["N", 0.3333, 1.0, 0.1212], ["N", 0.1667, 0.1667, 0.1212], ["N", 0.3333, 0.5, 0.1212], ["N", 0.5, 0.8333, 0.1212], ["N", 0.5, 0.3333, 0.1212], ["N", 0.6667, 0.6667, 0.1212], ["N", 0.8333, 1.0, 0.1212], ["N", 0.6667, 0.1667, 0.1212], ["N", 0.8333, 0.5, 0.1212], ["N", 0.0, 0.8333, 0.1212], ["N", 1.0, 0.3333, 0.1212], ["Ga", 0.1667, 0.6667, 0.1618], ["Ga", 0.3333, 1.0, 0.1618], ["Ga", 0.1667, 0.1667, 0.1618], ["Ga", 0.3333, 0.5, 0.1618], ["Ga", 0.5, 0.8333, 0.1618], ["Ga", 0.5, 0.3333, 0.1618], ["Ga", 0.6667, 0.6667, 0.1618], ["Ga", 0.8333, 1.0, 0.1618], ["Ga", 0.6667, 0.1667, 0.1618], ["Ga", 0.8333, 0.5, 0.1618], ["Ga", 0.0, 0.8333, 0.1618], ["Ga", 1.0, 0.3333, 0.1618], ["N", 0.0, 0.5, 0.1751], ["N", 0.1667, 0.8333, 0.1751], ["N", 0.0, 0.0, 0.1751], ["N", 0.1667, 0.3333, 0.1751], ["N", 0.3333, 0.6667, 0.1751], ["N", 0.3333, 0.1667, 0.1751], ["N", 0.5, 0.5, 0.1751], ["N", 0.6667, 0.8333, 0.1751], ["N", 0.5, 0.0, 0.1751], ["N", 0.6667, 0.3333, 0.1751], ["N", 0.8333, 0.6667, 0.1751], ["N", 0.8333, 0.1667, 0.1751], ["Ga", 0.0, 0.5, 0.2158], ["Ga", 0.1667, 0.8333, 0.2158], ["Ga", 0.0, 0.0, 0.2158], ["Ga", 0.1667, 0.3333, 0.2158], ["Ga", 0.3333, 0.6667, 0.2158], ["Ga", 0.3333, 0.1667, 0.2158], ["Ga", 0.5, 0.5, 0.2158], ["Ga", 0.6667, 0.8333, 0.2158], ["Ga", 0.5, 0.0, 0.2158], ["Ga", 0.6667, 0.3333, 0.2158], ["Ga", 0.8333, 0.6667, 0.2158], ["Ga", 0.8333, 0.1667, 0.2158], ["N", 0.1667, 0.6667, 0.2291], ["N", 0.3333, 1.0, 0.2291], ["N", 0.1667, 0.1667, 0.2291], ["N", 0.3333, 0.5, 0.2291], ["N", 0.5, 0.8333, 0.2291], ["N", 0.5, 0.3333, 0.2291], ["N", 0.6667, 0.6667, 0.2291], ["N", 0.8333, 1.0, 0.2291], ["N", 0.6667, 0.1667, 0.2291], ["N", 0.8333, 0.5, 0.2291], ["N", 0.0, 0.8333, 0.2291], ["N", 1.0, 0.3333, 0.2291], ["H", 0.3333, 1.0, 0.2503], ["H", 0.1667, 0.1667, 0.2503], ["H", 0.3333, 0.5, 0.2503], ["H", 0.5, 0.8333, 0.2503], ["H", 0.6667, 0.6667, 0.2503], ["H", 0.6667, 0.1667, 0.2503], ["H", 0.8333, 0.5, 0.2503], ["H", 0.0, 0.8333, 0.2503], ["H", 1.0, 0.3333, 0.2503], ["Ge", 0.4758, 0.6073, 0.6954], ["O", 0.3521, 0.963, 0.7904], ["Ge", 0.8575, 0.9223, 0.8718], ["O", 0.0893, 0.2181, 0.9165], ["O", 0.084, 0.1766, 0.6584], ["O", 0.2623, 0.2078, 0.7473], ["Ge", 0.8231, 0.5023, 0.6328], ["Ge", 0.2384, 0.5653, 0.7847], ["O", 0.8266, 0.6272, 0.7201], ["O", 0.0823, 0.6905, 0.9152], ["O", 0.659, 0.6902, 0.9135], ["O", 0.3281, 0.8412, 0.7331], ["O", 0.9105, 0.7916, 0.8124], ["O", 0.0157, 0.9966, 0.9612], ["O", 0.77, 0.7497, 0.8615], ["Ge", 0.5422, 0.1311, 0.8562], ["O", 0.1721, 0.6269, 0.8641], ["O", 0.1296, 0.0634, 0.7962], ["Ge", 0.6296, 0.9481, 0.7056], ["O", 0.3381, 0.1406, 0.963], ["O", 0.2195, 0.3467, 0.9643], ["Ge", 0.589, 0.8752, 0.6435], ["O", 0.1585, 0.6676, 0.7783], ["O", 0.351, 0.8458, 0.6732], ["O", 0.8622, 0.0205, 0.7932], ["O", 0.1607, 0.4958, 0.9248], ["O", 0.5785, 0.3257, 0.7281], ["Ge", 0.2439, 0.7528, 0.7029], ["Ge", 0.5031, 0.1285, 0.7908], ["Ge", 0.9678, 0.9707, 0.813], ["O", 0.1358, 0.863, 0.8698], ["Al", 0.8344, 0.6747, 0.8396], ["O", 0.69, 0.7785, 0.7647], ["O", 0.6729, 0.3624, 0.6197], ["Ge", 0.3141, 0.4982, 0.9456], ["Ge", 0.1292, 0.0465, 0.7599], ["O", 0.1863, 0.4113, 0.7664], ["O", 0.6961, 0.9686, 0.6716], ["Ge", 0.2073, 0.8554, 0.6574], ["O", 0.9121, 0.9354, 0.906], ["O", 0.6626, 0.0935, 0.9189], ["O", 0.876, 0.1761, 0.6208], ["Ge", 0.8154, 0.955, 0.7591], ["Ge", 0.1013, 0.4698, 0.845], ["O", 0.8178, 0.3528, 0.7322], ["O", 0.8517, 0.7962, 0.6701], ["O", 0.3924, 0.1313, 0.8666], ["O", 0.9046, 0.5952, 0.8636], ["O", 0.0979, 0.7404, 0.6846], ["O", 0.9978, 0.9665, 0.621], ["O", 0.9367, 0.4091, 0.8315], ["O", 0.9718, 0.505, 0.6202], ["O", 0.2245, 0.5084, 0.8191], ["Ge", 0.619, 0.4536, 0.7969], ["O", 0.7276, 0.9685, 0.8704], ["O", 0.5355, 0.9669, 0.6228], ["O", 0.3814, 0.4994, 0.9122], ["O", 0.6844, 0.3067, 0.9586], ["Ge", 0.024, 0.2744, 0.6399], ["O", 0.1673, 0.8271, 0.6229], ["O", 0.6867, 0.2789, 0.869], ["Al", 0.2703, 0.0014, 0.8872], ["O", 0.0128, 0.3776, 0.6664], ["Ge", 0.2857, 0.9869, 0.946], ["Ge", 0.2527, 0.3574, 0.739], ["O", 0.6732, 0.8406, 0.9629], ["O", 0.7472, 0.0174, 0.7335], ["O", 0.31, 0.485, 0.6724], ["Ge", 0.2489, 0.8399, 0.765], ["O", 0.517, 0.7679, 0.7117], ["O", 0.4101, 0.6902, 0.7766], ["O", 0.177, 0.8186, 0.9617], ["O", 0.1387, 0.8971, 0.7524], ["O", 0.2921, 0.6406, 0.9624], ["O", 0.4616, 0.7812, 0.9182], ["O", 0.9719, 0.9978, 0.7428], ["O", 0.09, 0.3502, 0.8704], ["O", 0.4568, 0.9688, 0.962], ["O", 0.8571, 0.1796, 0.9623], ["O", 0.6017, 0.1244, 0.7633], ["O", 0.4985, 0.7021, 0.6578], ["Ge", 0.3645, 0.5495, 0.6362], ["O", 0.2961, 0.1744, 0.6201], ["Ge", 0.6426, 0.2056, 0.7307], ["O", 0.1952, 0.5793, 0.7104], ["O", 0.4056, 0.4971, 0.7255], ["Ge", 0.7745, 0.2405, 0.9404], ["Ge", 0.5651, 0.7165, 0.7911], ["O", 0.5775, 0.0754, 0.7056], ["Ge", 0.5122, 0.9481, 0.9287], ["O", 0.7048, 0.8417, 0.6211], ["Al", 0.8436, 0.8179, 0.6351], ["Ge", 0.1546, 0.0865, 0.6415], ["Ge", 0.6674, 0.6911, 0.9497], ["Ge", 0.5014, 0.6654, 0.9], ["O", 0.5973, 0.5594, 0.6859], ["O", 0.7229, 0.4941, 0.8278], ["O", 0.1781, 0.3819, 0.6198], ["O", 0.788, 0.65, 0.9621], ["Ge", 0.7479, 0.4673, 0.7372], ["O", 0.9864, 0.0293, 0.8475], ["O", 0.7495, 0.5143, 0.7719], ["O", 0.6016, 0.8403, 0.8172], ["O", 0.1203, 0.299, 0.7135], ["O", 0.3252, 0.6631, 0.619], ["O", 0.4838, 0.6892, 0.8652], ["Ge", 0.1312, 0.6276, 0.9439], ["Al", 0.804, 0.4156, 0.8488], ["Ge", 0.0742, 0.6922, 0.879], ["O", 0.4931, 0.5542, 0.9629], ["O", 0.2003, 0.0056, 0.6667], ["Ge", 0.7795, 0.634, 0.6857], ["O", 0.8902, 0.3349, 0.9128], ["O", 0.4867, 0.2806, 0.7922], ["Ge", 0.1431, 0.4288, 0.691], ["O", 0.5952, 0.1473, 0.821], ["O", 0.3656, 0.9641, 0.9148], ["O", 0.1889, 0.0272, 0.918], ["O", 0.4748, 0.5016, 0.6206], ["O", 0.54, 0.5542, 0.8019], ["Ge", 0.0443, 0.0522, 0.9277], ["O", 0.4855, 0.9502, 0.8616], ["Ge", 0.0478, 0.3414, 0.9054], ["O", 0.991, 0.523, 0.9644], ["O", 0.8302, 0.6644, 0.619], ["O", 0.8139, 0.5152, 0.6683], ["Ge", 0.5738, 0.8615, 0.852]]}, "definitions": "The barrier for holes is the channel's valence edge less the insulator's, and that for electrons is the insulator's conduction edge less the channel's. By our own rule, the glass's valence edge passes over one filled level for every 20 anions, which in oxides usually puts it 0.2 to 0.7 eV under the highest, and with nitrogen can put it further. Its conduction edge passes over up to as many empty levels that are spread over fewer than ten atoms.", "run_times": ["r²SCAN and HSE06 on the channel's crystal (4 atoms): 11 s on 16 vCPUs (Intel Xeon).", "melt, quench and vibrations of the glass with PET-MAD, 6 runs (115 atoms): 907 to 3,920 s each on 4 vCPUs (AMD EPYC, Intel Xeon).", "r²SCAN relaxation of the glass in the DFT code, 6 runs (115 atoms): 128 to 476 s each on 16 vCPUs (AMD EPYC, Intel Xeon).", "levels of the glass in the DFT code, once with HSE06 and twice with dielectric-dependent PBE0, 6 runs (115 atoms): 392 to 1,211 s each on 16 vCPUs (AMD EPYC).", "melt and quench of the insulator on the channel with PET-MAD, 10 runs (295 atoms): 743 to 2,589 s each on 16 vCPUs (AMD EPYC, Intel Xeon).", "r²SCAN relaxation of the stack in the DFT code, 10 runs (385 atoms): 401 to 747 s each on 16 vCPUs (AMD EPYC)."]}